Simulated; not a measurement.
{"property": "binding of a point defect to a dislocation", "host": "Si", "host_structure": "diamond-cubic", "dislocation": "30° Shockley partial", "burgers_vector": "1/6⟨112⟩, 2.22 Å long", "line": "⟨110⟩", "glide_plane": "{111}", "form": "glide set, with its core atoms paired along the line", "defect": "As in place of Si", "series": ["Substitutes for Si, and its vacancy, at the 30° Shockley partial in Si, by defect", "As in place of Si at the dislocations of Si, by dislocation", "Substitutional As at the 30° Shockley partial in diamond-cubic elements, by host"], "definition": "The defect's energy in the perfect crystal less that at its best place found at the core, each over the same cell without it, so that a positive value means attraction. The defect is defined by the atoms added and removed, and may take any shape. The main value has the Fermi level at the middle of each method's own gap, and on each side the charge that HSE06 makes stable there, among those found. The cores' own bands keep their filling.", "cell": "A periodic cell of 576 atoms, 15.4 Å long along the line, has two straight dislocations of opposite sign, joined by a ribbon of intrinsic stacking fault. Each lies 18 Å from the nearest other, and the cell was strained to cancel its mean stress, except along the line. One dislocation takes the defect.", "method": "Plane-wave PAW DFT in our DFT code, at 0 K, with no vibrations or spin–orbit coupling. Every run has a cutoff of 330 eV (the middle of its fade, and below the program's default for many elements) and Gaussian smearing of 0.01 eV. r²SCAN relaxed the structures, at its own lattice. The values in HSE06 and a dielectric-dependent r²SCAN hybrid (8.5% exact exchange, which is 1/ε∞ in r²SCAN) are single points on those. Each supercell's energy follows our DFT code's search for lower electronic states, magnetic ones included. The reference is a perfect supercell of 576 atoms with the same length along the line. Forces are under 0.02 eV/Å, at the k-point (¼, ¼, ¼). Charged cells have Kumagai and Oba's correction, with r²SCAN's static permittivity (a mean of 11.7), and the two cells are aligned by the potential at the atoms farthest from the cores. A charge counts only where our own test finds its carriers bound to the defect, and not spread through the cell or along a core. A carrier that only a hybrid's own relaxation would trap is missed.", "search": "At the core the learned potential PET-MAD made 79 relaxations, from unlike sites and from random leaps. At each charge of the main search another learned potential relaxed 59 starts. DFT relaxed 19 structures: the lowest of those and some sites picked for their strain or bonding, and at other charges its own lowest and some with a bond opened. The perfect crystal was searched likewise, with 3 in DFT.", "known_errors": "This kind of calculation missed its small check against measurements. In Si, r²SCAN binds neutral O 44% and neutral B 90% more strongly than measured, and neutral Au 53% more weakly, though measurements average over sites. A weaker check of sites, mostly against images of nitride alloys, passed with 9 of 10: in eight cases in GaN, AlN and diamond (four from one experiment) r²SCAN puts the solute on the observed side of the core, as its size alone would, and in GaN it picks the dislocation that gathers more Al, but not the one that gathers more Mg. Binding energies in other hosts, and the charge levels, are unchecked. In 15 repeats, a cell with 1.8 times the atoms changed r²SCAN's binding by 0.025 eV (3%) on average, and by up to 0.08 eV (20%) for a charged dopant in GaAs. In 5, a longer line changed it by 0.016 eV (1%) on average. In 29 random cases, two searches from different seeds, one twice as wide and neither with exchanges of atoms, gave main values within 0.05 eV in 25. For a vacancy and an interstitial in SiC they differed by 0.6 and 0.7 eV (19 and 66%). In 6 cases the energy at some charge differed by over 0.1 eV, so the other charges and the levels are less sure. On 67 bindings in 14 semiconductors, r²SCAN in VASP differed by 0.024 eV (2%) on average, and at most by 0.18 eV (43%), for Cu in InP. That leaves out five in which VASP ended in another spin state, and those in which it gave no value. In 58 tests of r²SCAN, PBEsol and RPBE on small cells, these settings gave forces within 0.5% of those at 600 eV with the default cores.", "charge": {"at_the_core": 1, "in_the_perfect_crystal": 1}, "binding_energy_eV": {"r²SCAN": 0.11, "HSE06": 0.12, "dielectric-dependent r²SCAN hybrid": 0.12}, "agreement": "All find attraction. They span 0.01 eV, or 9% of their mean size.", "by_charge": {"+1": {"r²SCAN at the core": "4 Si at 2.37–2.42 Å, 0.0 μB", "r²SCAN in the perfect crystal": "4 Si at 2.42 Å, 0.0 μB", "binding_eV": {"r²SCAN": 0.11, "HSE06": 0.12}}, "0": {"r²SCAN at the core": "3 Si at 2.35–2.37 Å, 1.0 μB, but not stable while the clean core is neutral, so the core itself may hold these carriers", "r²SCAN in the perfect crystal": "leaves electrons in a band"}, "−1": {"r²SCAN at the core": "3 Si at 2.35–2.38 Å, 0.0 μB, but not stable while the clean core is neutral, so the core itself may hold these carriers", "r²SCAN in the perfect crystal": "leaves electrons in a band"}, "−3": {"r²SCAN at the core": "leaves electrons in a band", "r²SCAN in the perfect crystal": "not calculated"}}, "charge_levels": {"about": "Transitions between the charges that count, in eV above the perfect crystal's valence edge, so with no shallow, hydrogen-like ones. HSE06 has only the charges that r²SCAN makes stable, or nearly so, in or near its gap, at the core or in the crystal. The core's are given only within the window in which the clean core stays neutral, as judged by the clean array's bands and by opening a bond to trap two carriers.", "r²SCAN": {"crystal's_gap": 0.77, "in_the_perfect_crystal": "none found", "window": [0.14, 0.73], "at_the_core": "none found", "binding_eV_with_the_Fermi_level_at_the_window's_ends": [0.11, 0.11]}, "HSE06": {"crystal's_gap": 1.15, "in_the_perfect_crystal": "none found", "window": [0.16, 1.11], "at_the_core": "none found", "binding_eV_with_the_Fermi_level_at_the_window's_ends": [0.12, 0.12]}}, "by_place": {"about": "r²SCAN's binding at each unlike place that it relaxed, with the charge +1 there and in the perfect crystal.", "columns": ["x from the core's middle (Å)", "y", "the clean site's volume (% over the crystal's)", "nearest atoms", "binding (eV)"], "rows": [[-1.1, 3.9, -5.0, "4 Si at 2.37–2.42 Å", 0.11], [0.1, 0.8, 1.1, "4 Si at 2.36–2.54 Å", 0.11], [0.0, 0.8, 1.9, "4 Si at 2.36–2.54 Å", 0.11], [3.3, 0.6, -3.6, "4 Si at 2.36–2.46 Å", 0.06], [-1.9, -0.2, 8.3, "4 Si at 2.45–2.46 Å", 0.01], [-9.5, -8.8, 0.1, "4 Si at 2.42–2.43 Å", 0.01, "between the dislocations"], [0.1, 0.8, 1.1, "3 Si at 2.34–2.36 Å", -0.77]]}, "structures_in_r²SCAN": {"about": "Of the main states. Atoms are given in Å from the guest, with z along the line, and at the core y normal to {111}. The crystal's nearest neighbours are 2.36 Å apart. A Löwdin charge depends on its basis, and suits only a comparison of the two places.", "clean_core": {"period_ang": 7.7, "in_7.70_ang_of_line": {"rings_of_3_4_5_or_7_atoms": {"5": 3}, "atoms_without_their_four_usual_neighbours": {}}, "shortest_and_longest_bonds_ang": {"Si–Si": [2.31, 2.46]}, "least_and_greatest_bond_angle_deg": [90, 126]}, "at_the_core": {"ang_from_the_core's_middle": 4.1, "side": "the extra half-plane's (compressed)", "clean_site's_Voronoi_volume_percent_over_the_crystal's": -5.0, "clean_site's_neighbours": {"Si": 4}, "electron's_potential_energy_at_the_clean_site_over_the_far_atoms'_eV": 0.22, "nearest_atoms": "4 Si at 2.37–2.42 Å", "ang_off_its_site": 0.01, "host_atoms_that_moved_over_0.3_bonds": 0, "Lowdin_charge_e": 0.06, "moment_added_to_the_cell_muB": 0.0, "charge_correction_eV": 0.07, "atoms": ["As 0.00 0.00 0.00", "Si 0.00 2.37 0.01", "Si 1.17 -0.89 1.87", "Si -2.20 -0.97 0.18", "Si 1.15 -0.89 -1.93", "Si 1.15 -3.13 1.18", "Si 1.10 -3.13 -1.27", "Si -3.25 -0.17 -1.77", "Si -1.10 3.00 -1.94", "Si 2.26 3.00 -0.11", "Si -1.10 3.00 1.99", "Si 3.36 -0.10 1.71", "Si 0.05 -0.17 3.85", "Si 0.05 -0.17 -3.87", "Si -3.25 -0.17 2.12", "Si -2.08 -3.34 0.30", "Si 3.35 -0.11 -2.10"]}, "in_the_perfect_crystal": {"nearest_atoms": "4 Si at 2.42 Å", "ang_off_its_site": 0.0, "host_atoms_that_moved_over_0.3_bonds": 0, "Lowdin_charge_e": 0.04, "moment_added_to_the_cell_muB": 0.0, "charge_correction_eV": 0.07, "atoms": ["As 0.00 0.00 0.00", "Si 0.00 2.42 0.00", "Si -2.29 -0.81 0.00", "Si 1.14 -0.81 1.98", "Si 1.14 -0.81 -1.98", "Si 3.35 0.01 -1.92", "Si 1.11 -3.16 -1.92", "Si 1.11 -3.16 1.92", "Si 3.35 0.01 1.92", "Si -3.34 0.01 1.94", "Si -2.22 -3.16 0.00", "Si -3.34 0.01 -1.94", "Si 2.24 3.15 0.00", "Si -1.12 3.15 1.94", "Si -0.01 0.01 -3.86", "Si -1.12 3.15 -1.94", "Si -0.01 0.01 3.86"]}}, "run_times": ["r²SCAN relaxation of the host alone in the dipole's cell, with a search for lower electronic states, in our DFT code (576 atoms): 293 s on 32 vCPUs (AMD EPYC).", "a search of a defect's sites and shapes, with the learned potential PET-MAD, 2 runs (576 atoms): 212 to 247 s each on 16 vCPUs (AMD EPYC, Intel Xeon).", "r²SCAN relaxation of the defect in the dipole's cell, with a search for lower electronic states, in our DFT code, 14 runs (576 atoms): 319 to 1,120 s each on 32 vCPUs (AMD EPYC).", "relaxations with a learned potential, and not DFT, 7 runs (576 atoms): 4 to 9 s each on one shared H100.", "r²SCAN relaxation of the defect in the dipole's cell, with a search for lower electronic states, in our DFT code, 5 runs (576 atoms): 42 to 58 s each on one H100.", "r²SCAN relaxation of the host after the guest has left, in the dipole's cell, with a search for lower electronic states, in our DFT code, 4 runs (576 atoms): 26 to 40 s each on one H100.", "HSE06 single point of the defect in the dipole's cell, with a search for lower electronic states, in our DFT code, 2 runs (576 atoms): 49 to 51 s each on one H200.", "HSE06 single point of the host alone in the dipole's cell, with a search for lower electronic states, in our DFT code (576 atoms): 46 s on one H100.", "r²SCAN relaxation of carriers that the clean core traps, in the dipole's cell, with a search for lower electronic states, in our DFT code, 2 runs (576 atoms): 335 to 360 s each on 32 vCPUs (AMD EPYC).", "dielectric-dependent r²SCAN hybrid single point of the defect in the dipole's cell, with a search for lower electronic states, in our DFT code (576 atoms): 67 s on one H200.", "dielectric-dependent r²SCAN hybrid single point of the host alone in the dipole's cell, with a search for lower electronic states, in our DFT code (576 atoms): 57 s on one H200.", "r²SCAN relaxation of the host alone in the perfect supercell, with a search for lower electronic states, in our DFT code (576 atoms): 321 s on 32 vCPUs (AMD EPYC).", "r²SCAN relaxation of the defect in the perfect supercell, with a search for lower electronic states, in our DFT code, 3 runs (576 atoms): 337 to 852 s each on 32 vCPUs (AMD EPYC).", "HSE06 single point of the defect in the perfect supercell, with a search for lower electronic states, in our DFT code (576 atoms): 52 s on one H200.", "HSE06 single point of the host alone in the perfect supercell, with a search for lower electronic states, in our DFT code (576 atoms): 47 s on one H100.", "dielectric-dependent r²SCAN hybrid single point of the defect in the perfect supercell, with a search for lower electronic states, in our DFT code (576 atoms): 69 s on one H200.", "dielectric-dependent r²SCAN hybrid single point of the host alone in the perfect supercell, with a search for lower electronic states, in our DFT code (576 atoms): 56 s on one H200."]}